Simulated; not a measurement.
{"formula": "BiScIrO6", "space_group": "P-31c", "property": "magnetic ordering temperature, exchange couplings and magnons", "method": {"name": "r²SCAN linear response, with a classical Monte Carlo", "program": "The DFT code and UppASD 6.0.2", "known_error": "On insulators it came within a fifth of the measured ordering temperature for 10 of 16 in our first test, but within a quarter for only 3 of 11 in a second, where it gave 0.5 to 5 times the measured one."}, "notes": ["These values belong to the calculated collinear order, which may well not be the real one, and another order would have others.", "The spins are turned slightly, with all the electrons free to relax, and the energy is mapped on E = −Σ J e·e over pairs of unit vectors, so a positive J favours parallel spins.", "The response is on a k-mesh of 216 points, with 372 empty bands and a smearing of 0.1 eV.", "The model leaves out anisotropy, which can hold a collinear order against a small gain.", "The Curie–Weiss temperature is much rougher than an ordering temperature, and can have the wrong sign where couplings compete.", "A coupling's neighbours are the number of such pairs that an atom of its first site has, on average.", "With the same couplings, quantum spins S would have mean-field and Curie–Weiss temperatures (S + 1)/S times as large as these classical ones.", "The values leave out spin–orbit coupling.", "The remaining notes are on the crystal's structure and ground state.", "The magnetic orders were compared without spin–orbit coupling, which is strong on Ir, and can change which is lowest.", "r²SCAN can choose the wrong magnetic order, or give one to a crystal that really has none."], "caution": "Some of these results are doubtful; see the notes after them.", "structure": {"cell": {"a": 5.291, "c": 9.725}, "sites": [["Bi", "2b", 0, 0, 0], ["Sc", "2c", "1/3", "2/3", 0.25], ["Ir", "2d", "2/3", "1/3", 0.25], ["O", "12i", 0.0223, 0.3736, 0.6384]], "relaxed_in": "r²SCAN", "starting_structure": "a calculated one from the Alexandria database"}, "values": {"neel_temperature_K": null, "mean_field_temperature_K": null, "curie_weiss_temperature_K": -437, "model_keeps_the_order": false, "magnon_bandwidth_meV": null, "mean_spins_with_what_they_induce_μB": {"Ir": 2.62}, "chief_couplings": [{"pair": "Ir–Ir", "distance_Å": 5.29, "neighbours": 2, "spins": "parallel", "J_meV": -10.1}, {"pair": "Ir–Ir", "distance_Å": 5.29, "neighbours": 4, "spins": "opposed", "J_meV": -7.5}, {"pair": "Ir–Ir", "distance_Å": 5.74, "neighbours": 2, "spins": "parallel", "J_meV": -8.0}, {"pair": "Ir–Ir", "distance_Å": 5.74, "neighbours": 4, "spins": "half opposed", "J_meV": -5.8}, {"pair": "Ir–Ir", "distance_Å": 7.81, "neighbours": 2, "spins": "opposed", "J_meV": -5.7}, {"pair": "Ir–Ir", "distance_Å": 7.81, "neighbours": 4, "spins": "opposed", "J_meV": -3.8}, {"pair": "Ir–Ir", "distance_Å": 9.43, "neighbours": 12, "spins": "33% opposed", "J_meV": {"from": -0.7, "to": 0.6}}]}, "ground_state": {"method": "r²SCAN", "program": "dft", "energy_above_hull_meV_per_atom": 39, "magnetic_order": "antiferromagnetic"}, "notes_on_the_results": {"notes": ["In this calculation it has a gap of only 0.08 eV. That is judged on a k-mesh, between whose points so narrow a gap may close. The moment on O (0.16 μB) counts as induced, and not as a spin.", "All of one atom's couplings add up to: Ir +22.4 meV. In such a sum each counts as positive where it favours this order. The model fades them out between 7 and 14 Å, and each sum is of the faded ones, though the chief couplings are given whole. Pairs that the crystal's symmetry relates have different couplings in this order, which no Heisenberg model on a rigid lattice would give. The couplings are therefore averaged, and then add up to: Ir +30.3 meV. In the model, parallel spins lie 72 meV per spin above this order, with the structure held.", "In the model this order is stable against every small turn, so no spiral, canting or other order lies lower. That is for the averaged couplings. With those that were calculated, a small turn lowers this order's energy markedly, so a canted state or another order may lie lower.", "In a classical Monte Carlo (UppASD) it orders at 53 K, against 117 K in mean field. The order's stiffness depends on distant couplings, which fade out of the model between 7 and 14 Å, so the Monte Carlo's figure is rough. Couplings that oppose this order cancel 59% of those that favour it. The Monte Carlo's figure is sensitive to errors in that share.", "Magnons, by UppASD's linear spin-wave theory without anisotropy: their band is 52 meV wide, and long waves travel at 26 km/s in the fastest direction and 10 in the slowest. But the long waves depend too much on distant couplings for that to be given as a value.", "Since the couplings that were calculated leave this order far from stable, neither its ordering temperatures nor its magnons count as values.", "The remaining notes are on the crystal's structure and ground state.", "Without a U, the gap in r²SCAN of a compound with moments on an open d shell can be several times too narrow."]}, "run_times": {"this_property": ["r²SCAN single point (36 atoms, 45 k-points, spin-polarised, light settings): 14 s on 16 vCPUs (AMD EPYC).", "r²SCAN single point with exchange couplings (36 atoms, 216 k-points, spin-polarised): 82 min on 32 vCPUs (AMD EPYC).", "UppASD, classical Heisenberg Monte Carlo temperature scan with the model's ground state and spin waves (4 spins and 188 couplings per cell, supercells of some thousands of spins): 48 s on 16 vCPUs (AMD EPYC).", "Together these used 44 vCPU-hours."]}}